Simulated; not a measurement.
{"material": "amorphous Zn₅₁In₃₄Si₁₅ oxide", "family": "amorphous oxide semiconductors", "design": {"base": "Zn", "second": "Si", "second_percent": 15, "third": "In", "third_percent": 34, "fourth": null, "fourth_percent": 0}, "nominal_atomic_percent": {"In": 14.66, "O": 56.9, "Si": 6.47, "Zn": 21.98}, "method": "One cell of this glass, which learned potentials quenched from the melt and DFT then relaxed. One cell's values scatter about the glass's. Springs kept the hot anions from pairing. So fast a quench leaves more disorder than a real glass has, and the composition may really crystallise or unmix. VASP then calculated the cells in r²SCAN+rVV10 at one k-point, without spin. A cell counts as relaxed if no force is over 0.15 eV/Å. A learned potential proposes how the ions follow a strain or a field, and directions in which it slides are pinned. That can leave one cell's modulus a fifth too high. The moduli are Voigt's averages, an upper bound. Neighbours are counted within 1.32 times the cation's usual distance to its three nearest anions, and their means are over the cations. The mean bond length averages each kind of bond's median. The formation energy is from the elements' crystals and molecules, whose runs had their own cutoff and k-meshes, with no correction. The electrons' responses are plain r²SCAN's. ε∞ is from our DFT code, by perturbation theory on a 3×3×3 mesh, with the cells as VASP had relaxed them. The ions' part of κ is VASP's, with Born charges from a finite field at one k-point. The spectrum is VASP's, of independent electrons on a 3×3×3 mesh, with the empty bands raised by HSE06's shift. Tauc's line is fitted where α is 30,000 to 200,000 per cm, and no gap is given where it ends well below the cells' lowest transitions. The index is at 633 nm, from our DFT code's ε∞, with that spectrum's dispersion.", "check_against_measurements": {"summary": "Against measurements on dense films and bulk glasses of oxides and oxynitrides, this method's mean error, and its root-mean-square error in a change, were: density 1% low and 5% (45 cases); Young's modulus 18% low and 21% (29 cases); index 1% high and 3% (34 cases); dielectric constant κ 3% low and 37% (76 cases); Tauc gap 13% low and 23% (31 cases, and 1 with no value). Over amorphous materials of all sorts, they were 1% high and 2% for 50 bond lengths, and 1% high and 13% for 53 coordination numbers. No formation energy or thermal conductivity was compared. Those cases had ε∞ from VASP's finite field at one k-point, so the index and κ with our DFT code's ε∞ haven't been compared with measurements.", "properties": {"density": {"bar": "met", "least_change_taken_as_resolved": "12%"}, "Young's modulus": {"bar": "missed, with an error in a change of 21% (23% among films), against a bar of 11% and 64% for predicting no change", "least_change_taken_as_resolved": "26%"}, "refractive index": {"bar": "missed, with an error in a change of 4.1% among films, against a bar of 3.5% and 19% for predicting no change", "least_change_taken_as_resolved": "7%"}, "dielectric constant κ": {"bar": "missed, with an error in a change of 37% (45% among films), against a bar of 15% and 90% for predicting no change", "least_change_taken_as_resolved": "57%"}, "mean bond length": {"bar": "missed, with an error in a change of 2.7% among films, against a bar of 2% and 22% for predicting no change", "least_change_taken_as_resolved": "4%"}, "mean coordination number": {"bar": "missed, with an error in a change of 13% (15% among films), against a bar of 10% and 69% for predicting no change", "least_change_taken_as_resolved": "17%"}}}, "atoms_in_the_cell": {"In": 14, "O": 57, "Si": 7, "Zn": 22}, "density_g_per_cm3": 5.61, "youngs_modulus_gpa": 105.851, "mean_coordination": 4.791, "mean_bond_length_angstrom": 2.021, "formation_energy_ev_per_atom": -1.939, "static_dielectric_constant": 12.1, "refractive_index": 2.004, "bulk_modulus_gpa": 99.372, "shear_modulus_gpa": 40.02, "electronic_dielectric_constant": 3.855, "hse06_gap_between_levels_at_gamma_ev": 2.619, "failures": [], "structure_from_the_learned_potential": {"cubic_cell_side_angstrom": 10.733, "positions_angstrom": {"In": [[5.681, 8.102, 8.987], [9.113, 10.669, 1.431], [3.239, 6.378, 5.573], [8.517, 3.017, 10.515], [8.914, 7.619, 3.538], [3.686, 0.837, 3.541], [0.572, 4.95, 10.176], [3.648, 5.095, 8.567], [6.441, 2.718, 2.156], [2.624, 7.65, 10.254], [0.349, 1.577, 9.269], [2.998, 4.384, 2.884], [6.026, 0.202, 7.207], [1.025, 6.74, 2.214]], "O": [[4.53, 3.287, 7.974], [4.474, 6.41, 7.204], [7.095, 7.37, 7.65], [9.68, 6.06, 2.261], [4.57, 6.533, 9.956], [2.164, 1.062, 10.572], [1.588, 4.743, 1.336], [1.452, 9.379, 0.005], [0.418, 2.526, 6.27], [2.575, 2.413, 2.503], [10.416, 3.196, 3.445], [0.014, 0.057, 5.33], [3.211, 7.209, 1.537], [4.993, 7.152, 4.521], [3.687, 9.016, 8.945], [9.038, 1.918, 8.677], [7.276, 2.908, 4.023], [2.587, 4.166, 6.41], [2.403, 1.081, 5.302], [9.204, 5.035, 9.915], [7.45, 7.387, 10.419], [4.728, 9.658, 3.762], [9.908, 7.747, 8.35], [1.136, 3.538, 8.548], [4.8, 2.133, 4.792], [8.689, 0.423, 3.392], [8.064, 10.322, 6.831], [7.623, 1.306, 0.78], [5.68, 9.096, 0.819], [8.037, 4.949, 7.201], [1.999, 8.109, 6.221], [9.734, 10.376, 10.121], [2.83, 10.315, 2.033], [1.902, 6.177, 8.822], [6.426, 6.822, 1.984], [6.734, 2.127, 6.499], [5.026, 4.542, 2.468], [9.715, 7.681, 5.582], [3.992, 0.543, 7.329], [2.126, 5.869, 3.951], [5.675, 4.488, 5.413], [7.831, 4.09, 1.48], [5.001, 1.317, 1.832], [0.379, 0.55, 1.763], [8.033, 5.777, 4.304], [0.19, 8.406, 3.184], [8.225, 8.774, 1.785], [6.726, 3.295, 9.391], [10.604, 2.87, 0.13], [6.576, 10.121, 9.103], [5.218, 9.158, 6.279], [0.549, 7.002, 0.144], [4.25, 3.807, 10.468], [4.853, 1.375, 9.848], [0.191, 5.228, 6.628], [1.261, 0.483, 7.727], [7.178, 8.723, 4.526]], "Si": [[1.648, 10.639, 0.983], [6.158, 2.951, 5.189], [6.933, 8.072, 1.08], [1.046, 0.988, 6.185], [5.171, 2.91, 9.42], [5.568, 8.666, 4.758], [1.058, 3.896, 6.932]], "Zn": [[3.319, 0.24, 9.138], [3.63, 2.336, 6.43], [8.216, 10.397, 4.965], [3.326, 9.36, 6.962], [0.582, 8.832, 4.993], [4.106, 8.801, 2.116], [7.923, 3.135, 7.67], [8.589, 8.44, 6.967], [0.705, 7.034, 7.394], [3.563, 2.228, 0.768], [8.416, 0.032, 8.794], [10.441, 8.558, 10.037], [8.448, 5.88, 0.794], [9.214, 5.674, 5.837], [0.693, 2.875, 1.87], [10.162, 1.448, 3.96], [8.949, 4.371, 3.199], [6.301, 5.809, 6.705], [6.146, 5.687, 3.747], [4.844, 5.901, 1.025], [6.026, 0.237, 0.238], [8.474, 6.307, 8.67]]}}, "structure_relaxed_by_dft": {"cubic_cell_side_angstrom": 10.713, "positions_angstrom": {"In": [[5.662, 8.083, 8.955], [9.093, 10.649, 1.437], [3.24, 6.368, 5.564], [8.502, 3.023, 10.491], [8.892, 7.611, 3.528], [3.68, 0.825, 3.535], [0.576, 4.943, 10.154], [3.634, 5.085, 8.559], [6.44, 2.702, 2.151], [2.62, 7.637, 10.233], [0.351, 1.569, 9.266], [2.992, 4.369, 2.898], [6.006, 0.211, 7.209], [1.025, 6.73, 2.208]], "O": [[4.503, 3.282, 7.964], [4.463, 6.401, 7.2], [7.076, 7.353, 7.627], [9.671, 6.054, 2.261], [4.566, 6.517, 9.937], [2.157, 1.072, 10.556], [1.606, 4.736, 1.327], [1.455, 9.368, 10.713], [0.413, 2.508, 6.259], [2.566, 2.402, 2.522], [10.405, 3.205, 3.45], [10.695, 0.045, 5.328], [3.199, 7.184, 1.535], [5.0, 7.135, 4.529], [3.681, 8.999, 8.927], [9.034, 1.916, 8.664], [7.272, 2.908, 4.021], [2.584, 4.147, 6.36], [2.383, 1.039, 5.285], [9.194, 5.028, 9.891], [7.431, 7.369, 10.39], [4.725, 9.635, 3.757], [9.878, 7.742, 8.336], [1.156, 3.527, 8.525], [4.791, 2.113, 4.789], [8.665, 0.443, 3.383], [8.049, 10.315, 6.839], [7.612, 1.31, 0.777], [5.654, 9.076, 0.808], [8.03, 4.937, 7.184], [2.002, 8.1, 6.197], [9.729, 10.371, 10.116], [2.828, 10.289, 2.029], [1.891, 6.168, 8.797], [6.408, 6.81, 1.98], [6.721, 2.122, 6.496], [5.016, 4.517, 2.462], [9.703, 7.672, 5.567], [3.973, 0.548, 7.318], [2.124, 5.871, 3.946], [5.649, 4.479, 5.402], [7.812, 4.09, 1.476], [4.997, 1.31, 1.836], [0.376, 0.562, 1.771], [8.008, 5.777, 4.296], [0.185, 8.41, 3.152], [8.208, 8.756, 1.772], [6.715, 3.296, 9.37], [10.584, 2.875, 0.13], [6.557, 10.088, 9.09], [5.223, 9.15, 6.276], [0.544, 6.99, 0.144], [4.244, 3.796, 10.461], [4.847, 1.363, 9.825], [0.196, 5.219, 6.608], [1.246, 0.461, 7.724], [7.187, 8.726, 4.509]], "Si": [[1.643, 10.625, 0.986], [6.147, 2.944, 5.182], [6.91, 8.058, 1.07], [1.029, 0.965, 6.181], [5.161, 2.9, 9.403], [5.578, 8.653, 4.756], [1.06, 3.883, 6.906]], "Zn": [[3.302, 0.233, 9.128], [3.608, 2.328, 6.415], [8.238, 10.404, 4.977], [3.317, 9.355, 6.937], [0.582, 8.816, 4.968], [4.099, 8.764, 2.121], [7.939, 3.127, 7.639], [8.566, 8.434, 6.949], [0.692, 7.042, 7.374], [3.551, 2.227, 0.783], [8.398, 0.027, 8.795], [10.415, 8.545, 10.024], [8.44, 5.879, 0.791], [9.202, 5.665, 5.819], [0.695, 2.881, 1.866], [10.168, 1.446, 3.941], [8.925, 4.366, 3.195], [6.29, 5.79, 6.692], [6.132, 5.669, 3.725], [4.839, 5.859, 1.012], [6.011, 0.234, 0.246], [8.452, 6.298, 8.656]]}}, "run_times": ["r²SCAN response to a field in our DFT code, 4 runs (97 to 102 atoms): 27 to 31 s each on one H100."]}